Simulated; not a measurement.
{"fragment": "SiH2N(C(CH3)(NCH3))(CH3)", "formula": "SiC4H11N2", "face": "Ir(111)", "about": "Part of a network of reactions for the thermal atomic layer deposition of Ir on itself. The slab was cut from the crystal at rev-vdW-DF2's lattice (a = 3.859 Å), and is 11.1 Å thick, with its lowest 67% of atoms held. In rev-vdW-DF2's tests of this slab with Cl, CO and an adatom, a finer k-mesh than the energies' moved an energy of adsorption by up to 0.02 eV (1.0%), a wider cell (where the site was the same) by 0.05 eV (2.3%), and more held layers by 0.06 eV (2.9%), where the percentages are of those energies' mean size.", "method": "Plane-wave PAW DFT. rev-vdW-DF2 made the structures and vibrations, from starts that learned potentials proposed, and r²SCAN+rVV10, optB88-vdW and RPBE are single points on those structures. optB88-vdW is close kin to rev-vdW-DF2, so their agreement shows little, and RPBE has no dispersion, so it binds large fragments too weakly. A star marks what is adsorbed. Each fragment is alone in its cell on a clean face, where a film that grows is crowded and rough. Energies are electronic, with no zero-point energy unless they say so. The slab is Ir96, with its lowest 64 atoms held, in a cell of 1.03 nm² by 27.5 Å, with a dipole correction. Its k-mesh is 2×2 shifted for structures and 3×3 shifted for energies, which are extrapolated from a Gaussian smearing of 0.2 eV. Each energy had a search for lower electronic states. rev-vdW-DF2's also tested for a magnet, and the other methods have spin only where it found one. Free molecules and solids were relaxed in rev-vdW-DF2 too, in cells and meshes of their own, and each method has one cutoff for them and the slab. Atoms count as bonded within 1.22 times the sum of their covalent radii plus 0.1 Å, and hollows of different stacking aren't told apart. Wavenumbers are with the slab held still, so by the reduced mass the stretch of a bond to one of its atoms is too low, by up to about half where that atom is much the lighter.", "search": "The learned potential PET-MAD relaxed 112 starts, which were made by docking it at random sites. It then tried 96 changes to the lowest. Another learned potential relaxed 144 more starts. DFT relaxed 3 of the proposed structures.", "known_errors": ["Against 9 binding energies of H, O and small molecules on Ru, Rh and Ir, derived from measurements, the mean absolute error was 0.33 eV (29% of the mean size) in rev-vdW-DF2, 0.49 (43%) in r²SCAN+rVV10, 0.33 (29%) in optB88-vdW and 0.29 (25%) in RPBE. In rev-vdW-DF2, all of them were too strong. RPBE's error is mostly that of NH₃ and two alkanes, which it binds too weakly or not at all. In rev-vdW-DF2, 7 differences between them of over 0.2 eV (0.61 on average) were 25% off, and 100% had the right sign. So rev-vdW-DF2 missed our pass mark (0.2 eV and 25%, with differences under 50% off and 85% right in sign). Trends between faces are barely tested. No measured case had a halogen, a precursor or a large ligand, or was on Mo or a compound.", "A random 75 early fragments were searched again, about three times as hard and from another seed. In rev-vdW-DF2 that found a state over 0.1 eV lower (3% of a mean formation energy) in 6 of them, by at most 0.8 eV. The larger ones among them had had about 50 to 65 starts on PET-MAD, where later ones have 112."], "first_starts_that_became_something_else_on_PET-MAD": {"SiHN(C(CH3)(NCH3))(CH3)* + H*": 77, "SiN(C(CH3)(NCH3))(CH3)* + 2 H*": 4, "cyclo[C(CH3)(NCH3)N(CH3)Si]* + 2 H*": 2, "[CH3][N]1[SiH]2[N]([CH3])[C]12[CH3]* + H*": 1, "others": 2}, "formation_energy_eV": {"reaction": "4 CH4(g) + 2 NH3(g) + SiH4(g) → SiH2N(C(CH3)(NCH3))(CH3)* + 7.5 H2(g)", "rev-vdW-DF2": 1.15, "r²SCAN+rVV10": 1.27, "optB88-vdW": 1.2, "RPBE": 4.35, "range": "3.20 eV, 161% of their mean size (0.12 eV without RPBE)", "signs": "agree"}, "in_rev-vdW-DF2": {"bonded": "N to 2 Ir; C to 1 Ir; N to 1 Ir; Si to 2 Ir", "bonds_to_the_slab_Å": {"N5–Ir(s)": [2.08, 2.24], "C6–Ir(s)": [2.09], "N11–Ir(s)": [2.21], "Si16–Ir(s)": [2.33, 2.85]}, "own_bonds_Å": {"C1–N5": 1.48, "N5–C6": 1.48, "C6–C7": 1.52, "C6–N11": 1.53, "N11–C12": 1.48, "N11–Si16": 1.86, "Si16–H17": 1.5, "Si16–H18": 1.5}, "bader_charge_e": 0.25, "bader_charges_e": {"C1": 0.3, "N5": -0.9, "C6": 0.43, "C7": 0.02, "N11": -1.22, "C12": 0.29, "Si16": 2.42}, "work_function_eV": {"clean": 5.75, "with_it": 4.43}, "d_band_centre_of_the_bonded_atoms_when_clean_eV": -2.13, "largest_move_of_a_slab_atom_Å": 0.13, "wavenumbers_cm-1": "95 123 136 165 196 224 259 270 290 302 312 327 343 360 385 436 443 506 605 661 698 711 770 802 934 994 1005 1039 1059 1072 1086 1104 1139 1150 1350 1375 1385 1404 1414 1422 1427 1433 1447 2067 2075 2914 2919 2925 2993 2996 2997 3007 3030 3041", "poses_and_their_eV_above_it_on_the_structures_mesh": [["N to 2 Ir; C to 1 Ir; N to 1 Ir; Si to 2 Ir", 0.0], ["N to 2 Ir; C to 1 Ir; N to 1 Ir; Si to 2 Ir", 0.37], ["N to 2 Ir; C to 1 Ir; Si to 1 Ir", 0.4]], "structure_Å": "C1 0.00 0.00 2.86; H2 0.37 0.79 3.53; H3 0.86 -0.57 2.49; H4 -0.66 -0.68 3.42; N5 -0.72 0.57 1.70; C6 -1.90 1.43 1.95; C7 -2.78 0.88 3.06; H8 -3.78 1.33 3.04; H9 -2.91 -0.20 2.92; H10 -2.35 1.06 4.06; N11 -1.56 2.91 2.14; C12 -0.51 3.23 3.12; H13 -0.41 4.32 3.18; H14 -0.78 2.83 4.12; H15 0.46 2.82 2.80; Si16 -3.09 3.98 2.20; H17 -2.50 5.27 2.70; H18 -3.95 3.50 3.33; Ir(s) -1.21 -0.92 0.11; Ir(s) 0.23 1.35 0.02; Ir(s) -2.66 1.38 0.01; Ir(s) -1.18 3.69 0.10; Ir(s) -3.99 3.77 0.07"}, "run_times": ["a search for a fragment's poses with the learned potential PET-MAD (114 atoms): 1,008 s on 16 vCPUs (AMD EPYC).", "relaxations with a learned potential, and not DFT (114 atoms): 27 s on one shared H100.", "rev-vdW-DF2 relaxation of a slab, 4 runs (96 to 114 atoms): 58 to 166 s each on 16 vCPUs (AMD EPYC).", "rev-vdW-DF2 single point on a slab, with a search for lower electronic states, 3 runs (96 to 114 atoms): 30 to 690 s each on 16 vCPUs (AMD EPYC, Intel Xeon).", "r²SCAN+rVV10 single point on a slab, with a search for lower electronic states, 2 runs (96 to 114 atoms): 206 to 438 s each on 16 vCPUs (AMD EPYC, Intel Xeon).", "optB88-vdW single point on a slab, with a search for lower electronic states, 2 runs (96 to 114 atoms): 52 to 116 s each on 16 vCPUs (AMD EPYC, Intel Xeon).", "RPBE single point on a slab, with a search for lower electronic states, 2 runs (96 to 114 atoms): 39 to 69 s each on 16 vCPUs (AMD EPYC).", "rev-vdW-DF2 force constants of an adsorbate by finite differences in the DFT code, 3 runs (114 atoms): 1,099 to 3,808 s each on 16 vCPUs (Intel Xeon)."]}